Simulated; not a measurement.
{"formula": "Sc3GeN", "space_group": "P4/mbm", "property": "magnetic ground state among collinear orders", "method": {"name": "r²SCAN", "program": "dft", "known_error": "On metals with no moment on V to Ni or in an f shell in our tests, it told rightly whether a magnet has a net moment or is an antiferromagnet in 4 of 7, gave moments to 7 of 18 that have no magnetic order, and made weak magnets' moments several times too large. Its competing phases and elements may have used one too. Put on one zero, their energies agreed within 0.13 meV per atom in nine of ten, but about one magnetic run in fifty ended in another state."}, "notes": ["The moments are spins alone, and a site's is that within a sphere whose radius is about 0.4 of its atom's shortest bond.", "A label such as Sc1 counts that element's sites, in the structure's order."], "caution": "Some of these results are doubtful; see the notes after them.", "values": {"magnetic_order": "ferromagnetic", "kind_of_order_is_decided_in_this_method": true, "net_moment_μB_per_formula_unit": 0.82, "magnetisation_T": 0.12, "site_moments_μB": {"Sc1": 0.04, "Sc2": 0.16, "Ge": -0.04}, "spin_polarisation_at_fermi_level_percent": -11, "list_of_orders": [{"order": "parallel spins", "energy_meV_per_magnetic_atom": 0}, {"order": "no moments", "energy_meV_per_magnetic_atom": 13.1}]}, "structure": {"cell": {"a": 6.095, "c": 4.446}, "sites": [["Sc", "2a", 0, 0, 0], ["Sc", "4h", 0.2026, 0.7026, 0.5], ["Ge", "2d", 0, 0.5, 0], ["N", "2b", 0, 0, 0.5]], "relaxed_in": "r²SCAN", "starting_structure": "a calculated one, made by putting other elements into a structure from the Materials Project or the Crystallography Open Database and relaxing it with the learned potential PET-OMat"}, "ground_state": {"method": "r²SCAN", "program": "dft", "energy_above_hull_meV_per_atom": 72}, "notes_on_the_results": {"notes": ["By their coarse meshes of k-points, the list's energies can be several meV off.", "The polarisation is averaged over about 0.1 eV, and is negative since it favours the minority spin.", "The pairs that N bridges at over 140° are Sc–N–Sc at 4.39 Å (180°). DFT often gives a metal weak moments that the real one lacks, so this one's may not be real.", "This is the lowest state found from 11 collinear starts. The list's distances and energies, per magnetic atom, are from rougher runs with fewer k-points, on the structure relaxed from parallel spins. With the two compared states relaxed and with the full k-points, the best other state lies 11.2 meV per magnetic atom higher. The atoms that count as magnetic here are 2/3 of the Sc."]}}